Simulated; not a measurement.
{"series": "Core levels of the products of the adsorption of the β-diketones on Si₀.₅Ge₀.₅(100)-(2×1), with one H on each dimer atom", "what_changes": "the end groups", "about": "These values are gathered from the members' own records, and the series may have further members that aren't given here. A pair of members is compared in the methods that have both. The methods disagree on it if two put it in opposite orders, each by more than any stated margin, and it's otherwise too close to tell if one is within that margin. Signs are counted likewise. A percentage is null where the mean size is within the margin. Agreement between methods doesn't show that they're right.", "quantities": [{"quantity": "O 1s binding energy from the clean face's vacuum level, in eV", "methods_and_checks": ["Plane-wave PAW DFT in VASP 6.6.1, as the difference of total energies with and without a core hole, corrected on a surface for the hole's periodic images. Each functional takes the same structure, which r²SCAN+rVV10 in our DFT code relaxed, mostly from a learned potential's proposal. Each element's binding energies are tied to one measured line, so the functionals' agreement on their size shows little, and it's their changes between members that test them. The runs have a frozen core, and on our test molecules r²SCAN's 2p shifts of Al, Si, P and S were on average 6 to 7% larger than all-electron PySCF's, by up to 0.6 eV, and some metals' were off by as large a share or more. A small shift whose initial- and final-state parts nearly cancel can be off by a larger one. A member with unlike atoms of an element gives the sort that its note names. Unless the quantity names an element, that atom can be of another element from one member to the next, as the one that binds comes first. Outside metals each face has its own zero, its vacuum level, so a change of binding energy between faces includes that of their potentials, and spectra wouldn't show it as it stands. Members can differ in their site and coverage, and their own records have the known errors."], "members": [{"member": "Hacac", "note": "1s of O in C5H9O2, bonded to C, and to Si of the surface", "r²SCAN": 536.32, "HSE06": 536.27, "PBEsol": 536.41}, {"member": "Hhfac", "note": "1s of O in C5H3F6O2, bonded to C, and to Si of the surface; its sort is unchecked against measurements", "r²SCAN": 537.02, "HSE06": 536.98, "PBEsol": 537.05}], "agreement": {"margin": 0.1, "all methods": {"on_each_member's_sign": {"agree": 2, "disagree": 0}, "on_each_pair's_order": {"agree": 1, "disagree": 0}}, "HSE06 against r²SCAN": {"on_each_member's_sign": {"agree": 2, "disagree": 0}, "on_each_pair's_order": {"agree": 1, "disagree": 0}, "mean_difference": -0.045, "mean_absolute_difference_as_percent_of_the_mean_size": 0.0, "mean_absolute_difference_in_changes_between_members_as_percent_of_their_mean_size": 1.4}, "PBEsol against r²SCAN": {"on_each_member's_sign": {"agree": 2, "disagree": 0}, "on_each_pair's_order": {"agree": 1, "disagree": 0}, "mean_difference": 0.06, "mean_absolute_difference_as_percent_of_the_mean_size": 0.0, "mean_absolute_difference_in_changes_between_members_as_percent_of_their_mean_size": 8.6}}}, {"quantity": "shift of the named atom's line from the free molecule's, in eV", "methods_and_checks": ["Plane-wave PAW DFT in VASP 6.6.1, as the difference of total energies with and without a core hole, corrected on a surface for the hole's periodic images. Each functional takes the same structure, which r²SCAN+rVV10 in our DFT code relaxed, mostly from a learned potential's proposal. Each element's binding energies are tied to one measured line, so the functionals' agreement on their size shows little, and it's their changes between members that test them. The runs have a frozen core, and on our test molecules r²SCAN's 2p shifts of Al, Si, P and S were on average 6 to 7% larger than all-electron PySCF's, by up to 0.6 eV, and some metals' were off by as large a share or more. A small shift whose initial- and final-state parts nearly cancel can be off by a larger one. A member with unlike atoms of an element gives the sort that its note names. Unless the quantity names an element, that atom can be of another element from one member to the next, as the one that binds comes first. Outside metals each face has its own zero, its vacuum level, so a change of binding energy between faces includes that of their potentials, and spectra wouldn't show it as it stands. Members can differ in their site and coverage, and their own records have the known errors."], "members": [{"member": "Hacac", "note": "1s of O in C5H9O2, bonded to C, and to Si of the surface; counted from free Hacac's O bonded to C", "HSE06": -0.92, "PBEsol": -0.92}, {"member": "Hhfac", "note": "1s of O in C5H3F6O2, bonded to C, and to Si of the surface; counted from free Hhfac's O bonded to C; its sort is unchecked against measurements", "HSE06": -1.93, "PBEsol": -1.9}]}, {"quantity": "C 1s binding energy from the clean face's vacuum level, in eV", "methods_and_checks": ["Plane-wave PAW DFT in VASP 6.6.1, as the difference of total energies with and without a core hole, corrected on a surface for the hole's periodic images. Each functional takes the same structure, which r²SCAN+rVV10 in our DFT code relaxed, mostly from a learned potential's proposal. Each element's binding energies are tied to one measured line, so the functionals' agreement on their size shows little, and it's their changes between members that test them. The runs have a frozen core, and on our test molecules r²SCAN's 2p shifts of Al, Si, P and S were on average 6 to 7% larger than all-electron PySCF's, by up to 0.6 eV, and some metals' were off by as large a share or more. A small shift whose initial- and final-state parts nearly cancel can be off by a larger one. A member with unlike atoms of an element gives the sort that its note names. Unless the quantity names an element, that atom can be of another element from one member to the next, as the one that binds comes first. Outside metals each face has its own zero, its vacuum level, so a change of binding energy between faces includes that of their potentials, and spectra wouldn't show it as it stands. Members can differ in their site and coverage, and their own records have the known errors."], "members": [{"member": "Hacac", "note": "1s of C in C5H9O2, bonded to H, O and 2 C", "r²SCAN": 290.95, "HSE06": 291.01, "PBEsol": 290.92}, {"member": "Hhfac", "note": "1s of C in C5H3F6O2, bonded to H, O and 2 C; its sort is unchecked against measurements", "r²SCAN": 291.97, "HSE06": 292.08, "PBEsol": 291.87}], "agreement": {"margin": 0.1, "all methods": {"on_each_member's_sign": {"agree": 2, "disagree": 0}, "on_each_pair's_order": {"agree": 1, "disagree": 0}}, "HSE06 against r²SCAN": {"on_each_member's_sign": {"agree": 2, "disagree": 0}, "on_each_pair's_order": {"agree": 1, "disagree": 0}, "mean_difference": 0.085, "mean_absolute_difference_as_percent_of_the_mean_size": 0.0, "mean_absolute_difference_in_changes_between_members_as_percent_of_their_mean_size": 4.9}, "PBEsol against r²SCAN": {"on_each_member's_sign": {"agree": 2, "disagree": 0}, "on_each_pair's_order": {"agree": 1, "disagree": 0}, "mean_difference": -0.065, "mean_absolute_difference_as_percent_of_the_mean_size": 0.0, "mean_absolute_difference_in_changes_between_members_as_percent_of_their_mean_size": 6.9}}}, {"quantity": "shift from the substrate's own line, of a surface atom that the species has changed, in eV", "methods_and_checks": ["Plane-wave PAW DFT in VASP 6.6.1, as the difference of total energies with and without a core hole, corrected on a surface for the hole's periodic images. Each functional takes the same structure, which r²SCAN+rVV10 in our DFT code relaxed, mostly from a learned potential's proposal. Each element's binding energies are tied to one measured line, so the functionals' agreement on their size shows little, and it's their changes between members that test them. The runs have a frozen core, and on our test molecules r²SCAN's 2p shifts of Al, Si, P and S were on average 6 to 7% larger than all-electron PySCF's, by up to 0.6 eV, and some metals' were off by as large a share or more. A small shift whose initial- and final-state parts nearly cancel can be off by a larger one. A member with unlike atoms of an element gives the sort that its note names. Unless the quantity names an element, that atom can be of another element from one member to the next, as the one that binds comes first. Outside metals each face has its own zero, its vacuum level, so a change of binding energy between faces includes that of their potentials, and spectra wouldn't show it as it stands. Members can differ in their site and coverage, and their own records have the known errors."], "members": [{"member": "Hacac", "note": "2p3/2 of surface Si bonded to Si and 2 Ge, and to O of the species", "r²SCAN": 0.84, "HSE06": 0.85, "PBEsol": 0.75}, {"member": "Hhfac", "note": "2p3/2 of surface Si bonded to Si and 2 Ge, and to O of the species; its sort is unchecked against measurements", "r²SCAN": 0.98, "HSE06": 0.99, "PBEsol": 0.88}], "agreement": {"margin": 0.1, "all methods": {"on_each_member's_sign": {"agree": 2, "disagree": 0}, "on_each_pair's_order": {"agree": 1, "disagree": 0}}, "HSE06 against r²SCAN": {"on_each_member's_sign": {"agree": 2, "disagree": 0}, "on_each_pair's_order": {"agree": 1, "disagree": 0}, "mean_difference": 0.01, "mean_absolute_difference_as_percent_of_the_mean_size": 1.1, "mean_absolute_difference_in_changes_between_members_as_percent_of_their_mean_size": 0.0}, "PBEsol against r²SCAN": {"on_each_member's_sign": {"agree": 2, "disagree": 0}, "on_each_pair's_order": {"agree": 1, "disagree": 0}, "mean_difference": -0.095, "mean_absolute_difference_as_percent_of_the_mean_size": 10.4, "mean_absolute_difference_in_changes_between_members_as_percent_of_their_mean_size": 7.1}}}]}